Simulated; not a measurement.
{"series": "on bare Ge(100), with buckled dimers (p(2×2)): InMe₃ loses one Me after another, the first as it arrives from the gas", "what_changes": "the number of ligands already lost", "about": "These values are gathered from the members' own records, and the series may have further members that aren't given here. A pair of members is compared in the methods that have both. The methods disagree on it if two put it in opposite orders, each by more than any stated margin, and it's otherwise too close to tell if one is within that margin. Signs are counted likewise. A percentage is null where the mean size is within the margin. Agreement between methods doesn't show that they're right.", "quantities": [{"quantity": "the largest rise on the whole way from the reactants to the products, any desorption included, in eV", "methods_and_checks": [{"for": ["0"], "about": "Plane-wave PAW DFT on slabs in the DFT code, with no zero-point terms. A learned potential proposed the structures, r²SCAN+rVV10 converged them, and any other method is a single point on those. This sort of step missed our check against measurements. Against 2 measured activation energies of water's and methanol's sticking on Si(001), with zero-point terms added, r²SCAN+rVV10 was off by 0.45 eV on average (123% of their mean size), and too low in each. On the same structures the error was 0.27 eV (74%) in HSE06-D3(BJ), 0.33 eV (92%) in rev-vdW-DF2, 0.15 eV (40%) in RPBE. An apparent activation energy of sticking is only a rough measure of the saddle's energy from the gas. No precursor was checked. RPBE has no dispersion term, so can put a state that dispersion binds, as it does a large adsorbed molecule, far too high. The methods' agreement is therefore also counted without it."}, {"for": ["1"], "about": "Plane-wave PAW DFT on slabs in the DFT code, with no zero-point terms. A learned potential proposed the structures, r²SCAN+rVV10 converged them, and any other method is a single point on those. This sort of step hasn't been checked against measurements. Where 17 of our saddles' energies from the gas were set against experiments, mostly for small molecules on silicon and metals, r²SCAN+rVV10 was off by 0.38 eV on average (70% of their mean size), and too low in 16. On the same structures the error was 0.30 eV (55%) in rev-vdW-DF2, 0.28 eV (51%) in RPBE. RPBE has no dispersion term, so can put a state that dispersion binds, as it does a large adsorbed molecule, far too high. The methods' agreement is therefore also counted without it."}], "members": [{"member": "0", "note": "No saddle was found.", "r²SCAN+rVV10": 0.0}, {"member": "1", "r²SCAN+rVV10": 0.37, "HSE06-D3(BJ)": 0.34, "rev-vdW-DF2": 0.33, "RPBE": 0.37}]}, {"quantity": "the reaction energy, in eV", "methods_and_checks": [{"for": ["0"], "about": "Plane-wave PAW DFT on slabs in the DFT code, with no zero-point terms. A learned potential proposed the structures, r²SCAN+rVV10 converged them, and any other method is a single point on those. This sort of step missed our check against measurements. Against 2 measured activation energies of water's and methanol's sticking on Si(001), with zero-point terms added, r²SCAN+rVV10 was off by 0.45 eV on average (123% of their mean size), and too low in each. On the same structures the error was 0.27 eV (74%) in HSE06-D3(BJ), 0.33 eV (92%) in rev-vdW-DF2, 0.15 eV (40%) in RPBE. An apparent activation energy of sticking is only a rough measure of the saddle's energy from the gas. No precursor was checked. RPBE has no dispersion term, so can put a state that dispersion binds, as it does a large adsorbed molecule, far too high. The methods' agreement is therefore also counted without it."}, {"for": ["1"], "about": "Plane-wave PAW DFT on slabs in the DFT code, with no zero-point terms. A learned potential proposed the structures, r²SCAN+rVV10 converged them, and any other method is a single point on those. This sort of step hasn't been checked against measurements. Where 17 of our saddles' energies from the gas were set against experiments, mostly for small molecules on silicon and metals, r²SCAN+rVV10 was off by 0.38 eV on average (70% of their mean size), and too low in 16. On the same structures the error was 0.30 eV (55%) in rev-vdW-DF2, 0.28 eV (51%) in RPBE. RPBE has no dispersion term, so can put a state that dispersion binds, as it does a large adsorbed molecule, far too high. The methods' agreement is therefore also counted without it."}], "members": [{"member": "0", "r²SCAN+rVV10": -2.52, "HSE06-D3(BJ)": -2.54, "rev-vdW-DF2": -2.05, "RPBE": -1.25}, {"member": "1", "r²SCAN+rVV10": -1.08, "HSE06-D3(BJ)": -1.11, "rev-vdW-DF2": -0.91, "RPBE": -0.83}], "agreement": {"margin": 0.03, "all methods but RPBE": {"on_each_member's_sign": {"agree": 2, "disagree": 0}, "on_each_pair's_order": {"agree": 1, "disagree": 0}}, "all methods": {"on_each_member's_sign": {"agree": 2, "disagree": 0}, "on_each_pair's_order": {"agree": 1, "disagree": 0}}, "HSE06-D3(BJ) against r²SCAN+rVV10": {"on_each_member's_sign": {"agree": 2, "disagree": 0}, "on_each_pair's_order": {"agree": 1, "disagree": 0}, "mean_difference": -0.025, "mean_absolute_difference_as_percent_of_the_mean_size": 1.4, "mean_absolute_difference_in_changes_between_members_as_percent_of_their_mean_size": 0.7}, "rev-vdW-DF2 against r²SCAN+rVV10": {"on_each_member's_sign": {"agree": 2, "disagree": 0}, "on_each_pair's_order": {"agree": 1, "disagree": 0}, "mean_difference": 0.32, "mean_absolute_difference_as_percent_of_the_mean_size": 17.8, "mean_absolute_difference_in_changes_between_members_as_percent_of_their_mean_size": 20.8}, "RPBE against r²SCAN+rVV10": {"on_each_member's_sign": {"agree": 2, "disagree": 0}, "on_each_pair's_order": {"agree": 1, "disagree": 0}, "mean_difference": 0.76, "mean_absolute_difference_as_percent_of_the_mean_size": 42.2, "mean_absolute_difference_in_changes_between_members_as_percent_of_their_mean_size": 70.8}}}]}